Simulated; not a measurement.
{"formula": "Zr8Fe2Rh", "space_group": "C2/m", "property": "magnetic ground state among collinear orders", "method": {"name": "r²SCAN", "program": "dft", "known_error": "On metals of V to Ni other than oxides and halides in our tests, it told rightly whether a magnet has a net moment or is an antiferromagnet in 82 of 96, made strong magnets' net moments 14% too large on average, and gave moments to 13 of 22 that have no magnetic order. Its competing phases and elements may have used any of our builds. Put on one zero, their energies agreed within 0.13 meV per atom in nine of ten, but about one magnetic run in fifty ended in another state."}, "notes": ["The moments are spins alone, and a site's is that within a sphere whose radius is about 0.4 of its atom's shortest bond.", "A label such as Zr1 counts that element's sites, in the structure's order.", "r²SCAN puts the magnetic metals Cr, Fe and Co too low in energy beside many of their compounds, so one that has been made can seem unstable, most of all where that element is among its competing phases.", "Plain r²SCAN's moments in the antiferromagnetic metals that we tested were about right where the measured ones are large, but 1 to 2 μB too high where those are about 2 μB or less. Plain r²SCAN also gives moments, small or large, to many metals that have no magnetic order."], "caution": "Some of these results are doubtful; see the notes after them.", "structure": {"cell": {"a": 16.553, "b": 4.692, "c": 5.984, "beta": 110.15}, "sites": [["Zr", "4i", 0.0941, 0, 0.4836], ["Zr", "4i", 0.1778, 0, 0.0214], ["Zr", "4i", 0.2997, 0, 0.6549], ["Zr", "4i", 0.4696, 0, 0.2242], ["Fe", "4i", 0.3334, 0, 0.2546], ["Rh", "2a", 0, 0, 0]], "relaxed_in": "r²SCAN", "starting_structure": "a calculated one from the Alexandria database"}, "values": {"magnetic_order": "antiferromagnetic", "kind_of_order_is_decided_in_this_method": true, "net_moment_μB_per_formula_unit": 0.0, "site_moments_μB": {"Zr1": [0.06, -0.06], "Zr3": [0.07, -0.07], "Zr4": [0.05, -0.05], "Fe": [1.06, -1.06], "Rh": [0.05, -0.05]}, "list_of_orders": [{"order": "the ground state's order (spins opposed in all of the Fe–Fe pairs at 4.08 Å, all at 5.24 Å and none at 5.28 Å)", "energy_meV_per_magnetic_atom": -6.3}, {"order": "parallel spins", "energy_meV_per_magnetic_atom": 0}, {"order": "spins opposed in all of the Fe–Fe pairs at 4.08 Å, all at 5.24 Å and all at 5.28 Å", "energy_meV_per_magnetic_atom": 0.8}, {"order": "spins opposed in all of the Fe–Fe pairs at 4.08 Å, none at 5.24 Å and all at 5.28 Å", "energy_meV_per_magnetic_atom": 1.2}]}, "ground_state": {"method": "r²SCAN", "program": "dft", "energy_above_hull_meV_per_atom": 113}, "notes_on_the_results": {"notes": ["By their coarse meshes of k-points, the list's energies can be several meV off.", "Spins are opposed in all of the Fe–Fe pairs at 4.08 Å and in none at 4.69 Å. The spins form alternating (010) layers, 2.3 Å apart.", "This is the lowest state found from 18 collinear starts. The list's distances and energies, per Fe, are from rougher runs with fewer k-points, on the structure relaxed from parallel spins. With the two compared states relaxed and with the full k-points, this state lies 5.9 meV per Fe below parallel spins. The list leaves out further states, from +1.8 up."]}}